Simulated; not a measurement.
{"title": "Fe dissolved in Al", "series": ["Fe in elemental metals, on the host's site", "Guests in Al, on the host's site"], "method": "Plane-wave PAW DFT in our DFT code, in a neutral periodic cell of the ideal crystal, of fixed size, at 0 K, with no zero-point energy or spin–orbit coupling. The learned potential PET-MAD-S 1.6 proposed starting structures, and gives none of the values. r²SCAN relaxed them with quicker settings: a 2×2×2 k-mesh, a smearing of 0.2 eV, coarser grids, larger cores for a host's late metals, and plane waves that fade out around 390 eV. r²SCAN's energies are single points at those structures, on a 9×9×9 mesh (interpolated from a coarser one) with that cutoff at 510 eV and a search for lower electronic and magnetic states, and are extrapolated from a smearing of 0.1 eV to none. PBEsol, RPBE and optB86b-vdW gave single points on the coarse mesh, with spin only where r²SCAN has moments and with those structures stretched to each one's own lattice, and take r²SCAN's correction for the mesh.", "definitions": "A solution energy is that of putting one guest atom in the crystal, and is positive where that costs energy. The guest comes from body-centred cubic Fe, whose atoms' moments, in μB, are 2.6 in r²SCAN, 2.1 in PBEsol, 2.2 in RPBE and 2.1 in optB86b-vdW. A removed host atom joins the host. A relaxation volume is by how much the defect would swell a free crystal, from the cell's pressure. The strain energy is roughly what that swelling would take off the solution energy, and hasn't been taken off. A route's highest saddle includes the making of any vacancy, and so is its activation energy in equilibrium, along its easiest direction. Routes and sites that aren't listed aren't compared, and may be lower.", "known_errors": "These solution energies haven't been checked against measurements. In metals, solutes' activation energies by vacancies were on average 6% off the measured ones, and their differences 74%. That misses our mark for the differences. In tests, a final mesh 1.6 times as dense moved 9 solution energies by 0.03 eV on average (0.9% of their size, and 0.06 eV at most). Cells of twice the size moved 15 solution energies by 0.05 eV on average (1.4% of their size, and 0.19 eV at most). VASP in our DFT code's place moved 9 solution energies by 0.01 eV on average (0.3% of their size, and 0.03 eV at most).", "host": {"name": "Al", "structure": "face-centred cubic", "space_group": "Fm-3m (225)", "r²SCAN lattice constants, Å": [3.995, 3.995, 3.995], "r²SCAN bulk modulus, GPa": 91, "supercell": "108 sites, at least 11.98 Å from their images"}, "sites": {"on the Al site": {"solution energy, eV": {"r²SCAN": -0.19, "PBEsol": -0.26, "RPBE": -0.29, "optB86b-vdW": -0.25}, "agreement": "r²SCAN, PBEsol, RPBE and optB86b-vdW put it from -0.29 to -0.19 eV, a spread of 53% of r²SCAN's value.", "in r²SCAN": {"guest's nearest atoms' distances, Å": {"Al": [2.76, 2.76, 2.76, 2.76, 2.76, 2.76, 2.76, 2.76, 2.76, 2.76, 2.76, 2.76]}, "guest's moment, μB": 2.31, "relaxation volume, Å³": -8.0, "those distances in the perfect crystal, Å": {"Al": [2.82, 2.82, 2.82, 2.82, 2.82, 2.82, 2.82, 2.82, 2.82, 2.82, 2.82, 2.82]}, "guest's distance from the site, Å": 0.0, "largest move of a host atom, Å": 0.06, "strain energy of the fixed cell, eV": 0.01, "atoms around the guest (x y z from it, Å)": "Al 0.00 -1.95 1.95; Al 1.95 -1.95 0.00; Al -1.95 -1.95 0.00; Al 0.00 -1.95 -1.95; Al 1.95 0.00 1.95; Al -1.95 0.00 1.95; Al 0.00 1.95 1.95; Al 1.95 0.00 -1.95; Al -1.95 0.00 -1.95; Al 1.95 1.95 0.00; Al -1.95 1.95 0.00; Al 0.00 1.95 -1.95"}}}, "compared": {"each route's highest saddle over the guest on its lowest site, eV": {"by vacancies": {"r²SCAN": 2.06, "PBEsol": 2.05, "RPBE": 1.73, "optB86b-vdW": 1.79}}}, "run_times": ["r²SCAN relaxation of the perfect supercell, in our DFT code (108 atoms): 19 s on 16 vCPUs (AMD EPYC).", "r²SCAN single points at the full cutoff, on the fine mesh with a search for lower electronic states, and on the coarse mesh, in our DFT code, 2 runs (108 atoms): 20 to 34 s each on one H100.", "single points in PBEsol, RPBE, optB86b-vdW, in our DFT code, 2 runs (108 atoms): 9 to 16 s each on one H100.", "relaxations of a reference crystal or molecule in each functional, in our DFT code, 4 runs (1 to 2 atoms): 6 to 23 s each on 8 vCPUs (AMD EPYC, Intel Xeon).", "a search for single sites' forms with the learned potential PET-MAD-S 1.6, which only proposes structures (108 atoms): 115 s on 4 vCPUs (AMD EPYC).", "r²SCAN relaxations of one site, in our DFT code (108 atoms): 251 s on 8 vCPUs (Intel Xeon Platinum 8259CL)."]}